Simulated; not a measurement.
{"formula": "CuAuIn2Te4", "space_group": "I-42m", "property": "phonon spectrum", "method": {"name": "harmonic phonons by finite displacements in r²SCAN+rVV10", "program": "The DFT code for the forces and phonopy 4.13 for the interpolation, with our own scripts for the force constants and sums", "known_error": "In our tests on crystals that r²SCAN makes metals without moments, the entropy at 298 K was typically 2% from the measured one and at worst 13% too low (13 crystals), the highest optical frequency at Γ, without any longitudinal shift, typically 4% and at worst 14% (14), and the zone's boundary wasn't tested."}, "notes": ["The force constants are from frozen waves at 4 distinct wavevectors, on a superlattice that is at least 12 Å across. The softest waves were calculated again with more k-points.", "The electrons are smeared by 0.15 eV, which weakens any anomaly that comes from the Fermi surface.", "The sums over the modes are given whether or not the crystal survives to each temperature, and leave out anharmonicity, thermal expansion and the electrons' part.", "The k-points can move a metal's low modes far: in our tests a denser mesh raised one by half in one metal, and made a large imaginary one real in another.", "An instability that the Fermi surface causes between the calculated wavevectors could be missed, as could a weak one to a uniform strain.", "The Debye temperature is that of a Debye spectrum with the same mean frequency, and can lie far from the usual one, which rests on the sound waves.", "The dispersion's lines are in the reciprocal axes of the conventional cell, and run from Γ up to the wave that doubles the primitive cell. A point with * is interpolated, which is least sure for the lowest branches, and can make a real mode imaginary.", "Wavevectors q are in the reciprocal axes of the conventional cell.", "The values leave out spin–orbit coupling.", "The remaining notes are on the crystal's structure and ground state.", "r²SCAN+rVV10 puts Cu's and Ag's filled d levels too high, so such a compound's gap is typically 0.6 to 1.1 eV too narrow, and can close."], "caution": "Some of these results are doubtful; see the notes after them.", "values": {"has_imaginary_modes": false, "highest_frequency_cm-1": 190, "optical_frequencies_at_gamma_cm-1": [26, 27, 27, 55, 60, 60, 108, 108, 109, 127, 136, 139, 153, 153, 161, 161, 164, 172, 172, 176, 178], "frequencies_at_zone_boundary_cm-1": {"q = (0, 0, 1)": [15, 24, 24, 39, 39, 40, 50, 50, 81, 81, 111, 111, 124, 139, 145, 159, 159, 160, 160, 166, 168, 172, 172, 190], "q = (1/2, 0, 1/2)": [21, 32, 34, 40, 49, 51, 54, 60, 80, 90, 102, 109, 124, 132, 136, 154, 157, 165, 166, 166, 171, 173, 175, 176], "q = (1/2, 1/2, 0)": [21, 23, 23, 31, 35, 39, 48, 57, 89, 99, 100, 113, 124, 141, 141, 158, 158, 160, 162, 162, 166, 169, 176, 184]}, "dispersion_cm-1": {"(ζ, 0, 0)": {"ζ = 0": [0, 0, 0, 26, 27, 27, 55, 60, 60, 109, 109, 109, 127, 136, 139, 153, 153, 161, 161, 164, 172, 172, 176, 178], "ζ = 1/4*": [16, 24, 30, 31, 39, 42, 51, 59, 61, 102, 107, 111, 129, 133, 135, 154, 157, 158, 164, 167, 170, 172, 175, 176], "ζ = 1/2*": [20, 33, 33, 42, 48, 51, 54, 59, 76, 97, 99, 107, 127, 129, 137, 154, 158, 165, 165, 168, 170, 174, 175, 175], "ζ = 3/4*": [19, 29, 30, 43, 45, 46, 52, 52, 83, 86, 106, 109, 126, 130, 141, 156, 160, 163, 166, 166, 167, 173, 174, 183], "ζ = 1": [15, 24, 24, 39, 39, 40, 50, 50, 81, 81, 111, 111, 124, 139, 145, 159, 159, 160, 160, 166, 168, 172, 172, 190]}, "(ζ, ζ, 0)": {"ζ = 0": [0, 0, 0, 26, 27, 27, 55, 60, 60, 109, 109, 109, 127, 136, 139, 153, 153, 161, 161, 164, 172, 172, 176, 178], "ζ = 1/8*": [14, 15, 24, 29, 31, 37, 52, 60, 60, 104, 106, 113, 129, 135, 136, 154, 155, 161, 161, 166, 171, 171, 175, 177], "ζ = 1/4*": [21, 22, 31, 32, 41, 47, 55, 58, 62, 100, 102, 115, 130, 132, 136, 157, 157, 159, 161, 170, 170, 171, 172, 179], "ζ = 3/8*": [22, 24, 29, 34, 41, 42, 47, 57, 81, 98, 100, 115, 126, 137, 140, 157, 159, 160, 161, 166, 169, 170, 174, 182], "ζ = 1/2": [21, 23, 23, 31, 35, 39, 48, 57, 89, 99, 100, 113, 124, 141, 141, 158, 158, 160, 162, 162, 166, 169, 176, 184]}, "(0, 0, ζ)": {"ζ = 0": [0, 0, 0, 26, 27, 27, 55, 60, 60, 109, 109, 109, 127, 136, 139, 153, 153, 161, 161, 164, 172, 172, 176, 178], "ζ = 1/4*": [11, 11, 20, 28, 29, 29, 53, 59, 59, 107, 109, 109, 129, 136, 138, 154, 154, 161, 161, 165, 172, 172, 175, 180], "ζ = 1/2*": [19, 19, 20, 32, 32, 46, 48, 55, 55, 103, 110, 110, 130, 133, 141, 156, 156, 160, 160, 166, 172, 172, 172, 184], "ζ = 3/4*": [17, 23, 23, 36, 36, 43, 52, 52, 65, 94, 111, 111, 126, 137, 144, 158, 158, 160, 160, 166, 169, 172, 172, 188], "ζ = 1": [15, 24, 24, 39, 39, 40, 50, 50, 81, 81, 111, 111, 124, 139, 145, 159, 159, 160, 160, 166, 168, 172, 172, 190]}}, "density_of_states": {"bin_width_cm-1": 10, "percent_of_modes": [0, 1, 8, 7, 9, 8, 1, 1, 2, 4, 6, 2, 5, 6, 1, 9, 15, 12, 1]}, "mean_frequency_cm-1": 108, "mean_frequency_by_element_cm-1": {"Cu": 126, "Au": 52, "In": 113, "Te": 115}, "debye_temperature_of_the_mean_frequency_K": 207, "widest_gap_cm-1": 8, "branch_groups": [{"branches": 12, "range_cm-1": [0, 116], "kinetic_energy_percent": {"Te": 42, "In": 24, "Au": 23, "Cu": 11}}, {"branches": 3, "range_cm-1": [124, 145], "kinetic_energy_percent": {"Te": 89}}, {"branches": 9, "range_cm-1": [153, 190], "kinetic_energy_percent": {"Te": 48, "In": 33, "Cu": 19}}], "zero_point_energy_meV_per_atom": 20.1, "vibrational_free_energy_meV_per_atom": {"50 K": 18, "100 K": 10, "200 K": -22, "298 K": -64, "600 K": -239, "1000 K": -532}, "vibrational_entropy_J_per_K_mol_atoms": {"50 K": 10.3, "100 K": 21.7, "200 K": 36.9, "298 K": 46.4, "600 K": 63.6, "1000 K": 76.3}, "isochoric_heat_capacity_J_per_K_mol_atoms": {"50 K": 12.6, "100 K": 19.9, "200 K": 23.4, "298 K": 24.2, "600 K": 24.8, "1000 K": 24.9}, "isochoric_specific_heat_at_298_K_J_per_g_K": 0.194, "mean_on_site_force_constant_N_per_m": {"Cu": 69, "Au": 49, "In": 109, "Te": 119}, "rms_displacement_along_one_axis_at_298_K_Å": {"Cu": 0.149, "Au": 0.207, "In": 0.127, "Te": 0.124}, "rms_displacement_along_one_axis_at_0_K_Å": {"Cu": 0.054, "Au": 0.051, "In": 0.044, "Te": 0.041}, "rms_displacement_by_axis_at_298_K_Å": {"Cu": {"c": 0.157, "perpendicular to c": 0.145}, "Au": {"c": 0.254, "perpendicular to c": 0.178}, "In": {"c": 0.127, "perpendicular to c": 0.127}, "Te": {"c": 0.119, "perpendicular to c": 0.127}}}, "structure": {"cell": {"a": 6.31, "c": 12.548}, "sites": [["Cu", "2a", 0, 0, 0], ["Au", "2b", 0, 0, 0.5], ["In", "4d", 0, 0.5, 0.25], ["Te", "8i", 0.2387, 0.2387, 0.1129]], "relaxed_in": "r²SCAN+rVV10", "starting_structure": "a calculated one from the Alexandria database"}, "ground_state": {"method": "r²SCAN+rVV10", "program": "dft", "energy_above_hull_meV_per_atom": 25, "magnetic_order": "none"}, "notes_on_the_results": {"notes": ["The zone's boundary is listed only where a wave doubles the cell. The softest mode there has 72% of its kinetic energy on Au and 19% on Te, and moves the atoms mostly along c. Au moves furthest.", "It's calculated as a metal, without LO–TO splitting, so if the real crystal has a gap, the top of each band of modes may be too low."]}, "run_times": {"this_property": ["r²SCAN+rVV10 single point (8 atoms, 8×8×8 k-mesh): 53 s on 4 vCPUs (Intel Xeon).", "r²SCAN+rVV10 single point, 47 runs: from 23 s (8 atoms, 1,024 k-points) to 4.6 min (16 atoms, 512 k-points) on 16 vCPUs, summing to 84 min.", "phonopy, phonon spectrum and thermal properties from given force constants (8 atoms): 1 s on 4 vCPUs (AMD EPYC).", "phonopy, phonon density of states from given force constants (8 atoms): 1 s on 4 vCPUs (AMD EPYC).", "phonopy, phonon dispersion from given force constants (8 atoms): 1 s on 4 vCPUs (AMD EPYC).", "Together these used 22 vCPU-hours."]}}